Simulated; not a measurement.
{"material": "amorphous SiO₂/largely crystalline HfO₂ with an oxide layer of 75% Rb and 25% Ti", "family": "dipole layers between amorphous silica and largely crystalline hafnia", "design": {"dopant": "Ti", "codopant": "Rb", "share": 75}, "added_cations_1e14_per_cm2": {"Rb": 5.44, "Ti": 1.81}, "method": "Learned potentials made this structure. NEP89 quenched the two films, and PET-MAD relaxed them, and then, with every mass set to 25 u, melted the middle of the stack at 5000 K, held it at 3200 K for 4.5 ps, cooled it to 1400 K in 9 ps and then to 100 K, and relaxed it. r²SCAN at 500 eV (PAW, Γ point, dipole correction) then relaxed it for up to 12 steps, towards 0.12 eV/Å. Atoms tagged 0 stayed where the potentials put them, and those tagged 2 moved as one body. The undoped stacks' and crystalline oxides' values were calculated beforehand in the DFT code, with the same PAW files. A threshold shift is the vacuum step of a blank, which is the same stack with a layer of HfO₂, less this stack's.", "check_against_measurements": "This method missed its check: for six elements, differences between mean shifts were 0.32 V off, where 0.25 was allowed and predicting no change gives 0.44. That supports a large change's direction, and not its size. The other quantities are unchecked. No measured shift was compared for Rb. Measured with Ti alone, in other stacks: about +0.25 V for 1 nm of its oxide (Maeng et al., Applied Physics Letters 96, 082905, 2010).", "limits": "There is no silicon channel, gate metal or fixed charge, and the layer was put at the interface by hand. The potentials have no explicit long-range electrostatics. PET-MAD's energies favour large dipoles more than r²SCAN's do, so it probably exaggerates differences between layers. The slab's free faces can set its gap. The melt's height is fixed by an assumed volume for each oxide, which the added thickness mostly repeats.", "note": "This is one small glass. Its step scatters from glass to glass by 0.6 to 1.2 V, depending on the layer, so only the mean of many is a prediction. A state's shares are as the DFT code divides it among the atoms, and another division would give other shares.", "zero_of_the_shifts": "The blank only adds HfO₂ to HfO₂, which should shift nothing, yet its vacuum step lies 0.26 ± 0.05 V from that of the stack with no layer, for an unknown cause. So the zero of these shifts is unsure by about that much, and those from the blank were mostly more negative than the measured ones.", "threshold_shift_of_all_cells_V": {"mean": -1.564, "standard_error": 0.106, "cells": 126, "mean_from_the_stack_with_no_layer": -1.302}, "r2SCAN": {"vacuum_step_hafnia_less_silica_eV": -1.038, "slab_gap_eV": 3.503, "highest_filled_state_shares": {"Si": 0.02, "O": 0.95, "Hf": 0.03, "Rb": 0.01, "Ti": 0.0}, "lowest_empty_state_shares": {"Si": 0.01, "O": 0.2, "Hf": 0.03, "Rb": 0.0, "Ti": 0.77}, "threshold_shift_V": -0.656, "largest_force_left_eV_per_angstrom": 0.067, "dopants": {"Rb": {"effective_coordination_number": 6.19, "oxygen_bond_angstrom": 2.937, "share_of_its_oxygens_on_Si": 0.81, "share_of_its_oxygens_on_Hf": 0.3}, "Ti": {"effective_coordination_number": 3.91, "oxygen_bond_angstrom": 1.829, "share_of_its_oxygens_on_Si": 0.29, "share_of_its_oxygens_on_Hf": 0.71}}, "Si_O_Si_bridges": 43, "oxygens_on_one_Si": 11, "O_O_bonds": 0}, "structure_from_the_learned_potentials": {"cell_angstrom": [10.5, 10.5, 29.0], "elements": "Si O O O O O Si O O O O O Si Si O Si O O O Si O O O Si O Si Si Si O O Si Si O Si Si Si O O O Si Si O Si O O Si O O O O O Si O Si O O O O Si O Si O Si O O O O O O O O O O O O O O O Hf Hf O O O O O Hf Hf Hf Hf O O O O O O O Hf O Hf Hf O Hf O Hf Hf O O O O O Hf O O O O O O Hf O O O Hf O O Hf Hf O Hf O O Hf O Hf Hf O Hf O O O O O O Hf Hf O O Rb Rb O O Ti Rb Rb Ti O O Rb Rb O", "tags": "110111110011111110000100100001110110001000001000001010101010001011100111111222121221212111212211212222212221112112122112121111122212212211122211111111111111111", "positions_angstrom": [[7.665, 3.479, 15.082], [0.799, 8.447, 16.305], [5.498, 1.942, 7.731], [5.86, 8.094, 12.152], [6.184, 3.026, 14.362], [3.59, 7.491, 10.254], [2.447, 6.681, 9.43], [3.957, 9.072, 16.486], [8.62, 5.064, 6.631], [3.021, 6.167, 7.937], [2.169, 0.869, 11.454], [7.587, 4.881, 11.538], [5.103, 8.161, 10.62], [4.978, 1.825, 14.096], [1.196, 3.361, 11.663], [8.589, 5.226, 12.789], [5.838, 6.462, 10.291], [2.45, 4.68, 5.728], [6.457, 4.384, 7.96], [3.416, 8.642, 6.192], [3.221, 0.674, 7.371], [8.265, 5.823, 9.155], [1.993, 8.897, 6.988], [6.089, 3.212, 6.908], [7.821, 6.542, 13.554], [8.752, 9.887, 7.253], [2.376, 6.126, 6.422], [6.188, 8.374, 7.743], [5.011, 3.895, 5.905], [4.03, 1.639, 9.866], [1.176, 4.983, 11.85], [3.786, 0.747, 11.242], [9.232, 0.253, 5.954], [7.395, 6.146, 10.477], [0.263, 7.269, 17.217], [0.744, 7.982, 7.514], [3.233, 3.182, 7.724], [9.786, 8.64, 7.426], [1.151, 7.653, 9.062], [7.53, 5.58, 7.747], [8.826, 3.444, 6.532], [0.48, 1.343, 7.571], [0.002, 1.269, 6.011], [3.533, 9.895, 5.162], [1.751, 5.566, 10.392], [3.462, 3.5, 6.124], [7.404, 2.807, 6.061], [4.726, 8.61, 7.125], [8.807, 0.345, 8.572], [3.287, 2.171, 5.217], [8.213, 9.245, 13.047], [3.953, 1.818, 8.272], [7.685, 4.898, 15.956], [2.821, 0.724, 5.764], [8.592, 3.935, 13.794], [9.991, 2.781, 5.604], [4.571, 1.612, 12.495], [9.069, 2.975, 8.074], [7.46, 7.973, 12.574], [6.768, 6.92, 7.325], [9.789, 1.638, 8.631], [0.836, 6.633, 6.584], [0.766, 1.794, 11.558], [7.237, 9.408, 7.079], [4.37, 9.769, 11.05], [10.397, 1.712, 10.117], [10.091, 5.454, 12.214], [3.229, 7.18, 5.511], [1.272, 0.677, 5.25], [8.17, 7.397, 11.181], [3.841, 2.541, 15.006], [6.004, 8.729, 9.326], [2.094, 5.439, 13.028], [8.836, 3.574, 18.233], [8.83, 1.834, 20.138], [10.011, 5.329, 23.789], [1.954, 5.335, 23.828], [7.522, 3.586, 22.02], [2.323, 1.74, 18.796], [0.806, 0.079, 23.409], [1.259, 10.464, 18.514], [10.048, 3.578, 21.832], [1.955, 8.828, 23.828], [9.051, 0.426, 17.993], [4.755, 5.341, 23.77], [10.054, 0.179, 19.666], [3.386, 8.833, 22.294], [10.262, 3.546, 19.691], [2.339, 5.147, 18.259], [3.529, 8.858, 20.054], [4.757, 1.84, 23.772], [3.723, 0.284, 18.286], [10.048, 7.08, 21.832], [4.797, 7.085, 21.812], [6.296, 6.574, 17.438], [6.209, 1.793, 19.633], [8.639, 5.336, 22.316], [0.81, 5.334, 19.743], [8.638, 1.836, 22.316], [0.806, 7.081, 23.411], [7.524, 7.088, 22.021], [6.047, 0.089, 23.404], [4.756, 8.838, 23.768], [2.659, 8.968, 18.106], [0.807, 3.58, 23.411], [2.268, 0.081, 22.01], [4.796, 3.584, 21.816], [3.1, 4.968, 16.368], [6.174, 5.349, 19.717], [1.198, 3.326, 18.154], [6.048, 3.587, 23.403], [8.759, 5.369, 20.109], [6.044, 8.708, 19.553], [7.196, 5.338, 23.833], [3.675, 1.928, 20.255], [2.27, 3.584, 22.014], [10.011, 8.837, 23.788], [4.659, 3.949, 16.224], [3.624, 5.191, 20.087], [1.957, 1.83, 23.828], [6.208, 3.665, 17.759], [6.048, 7.088, 23.401], [3.733, 3.349, 18.129], [9.22, 6.882, 17.833], [4.939, 7.059, 19.611], [7.629, 5.224, 18.249], [0.943, 7.803, 18.698], [3.387, 1.833, 22.296], [7.198, 1.84, 23.838], [7.52, 0.09, 22.022], [5.063, 3.555, 19.677], [7.195, 8.84, 23.834], [3.386, 5.336, 22.296], [5.18, 10.493, 19.629], [2.267, 7.083, 22.009], [8.638, 8.839, 22.315], [9.209, 8.849, 20.189], [0.856, 1.838, 20.159], [3.465, 7.003, 18.223], [4.795, 0.086, 21.815], [10.015, 1.83, 23.785], [10.046, 0.077, 21.829], [10.001, 6.987, 19.82], [7.678, 1.805, 18.077], [5.467, 0.425, 14.68], [10.381, 1.221, 12.715], [0.931, 3.617, 15.032], [0.167, 8.892, 11.559], [0.891, 5.837, 16.938], [6.534, 8.375, 15.419], [5.561, 9.771, 16.127], [9.494, 10.327, 15.208], [2.89, 7.229, 14.754], [6.609, 6.547, 15.643], [5.258, 5.592, 15.045], [6.281, 0.233, 17.535], [4.577, 4.703, 12.089], [7.732, 1.1, 11.769], [8.078, 2.245, 15.992]]}, "structure_after_r2SCAN": {"cell_angstrom": [10.5, 10.5, 29.0], "elements": "Si O O O O O Si O O O O O Si Si O Si O O O Si O O O Si O Si Si Si O O Si Si O Si Si Si O O O Si Si O Si O O Si O O O O O Si O Si O O O O Si O Si O Si O O O O O O O O O O O O O O O Hf Hf O O O O O Hf Hf Hf Hf O O O O O O O Hf O Hf Hf O Hf O Hf Hf O O O O O Hf O O O O O O Hf O O O Hf O O Hf Hf O Hf O O Hf O Hf Hf O Hf O O O O O O Hf Hf O O Rb Rb O O Ti Rb Rb Ti O O Rb Rb O", "tags": "110111110011111110000100100001110110001000001000001010101010001011100111111222121221212111212211212222212221112112122112121111122212212211122211111111111111111", "positions_angstrom": [[7.575, 3.328, 14.845], [0.66, 8.235, 15.851], [5.498, 1.942, 7.731], [5.857, 8.038, 12.112], [6.113, 2.906, 14.102], [3.575, 7.394, 10.277], [2.426, 6.647, 9.413], [3.874, 8.918, 16.162], [8.62, 5.064, 6.631], [3.021, 6.167, 7.937], [2.116, 0.73, 11.345], [7.555, 4.84, 11.434], [5.094, 8.093, 10.588], [4.926, 1.706, 13.92], [1.255, 3.26, 11.558], [8.578, 5.133, 12.672], [5.838, 6.441, 10.215], [2.45, 4.68, 5.728], [6.457, 4.384, 7.96], [3.416, 8.642, 6.192], [3.221, 0.674, 7.371], [8.295, 5.829, 9.127], [1.993, 8.897, 6.988], [6.089, 3.212, 6.908], [7.855, 6.459, 13.46], [8.752, 9.887, 7.253], [2.376, 6.126, 6.422], [6.188, 8.374, 7.743], [5.011, 3.895, 5.905], [4.004, 1.595, 9.842], [1.165, 4.881, 11.728], [3.734, 0.64, 11.155], [9.232, 0.253, 5.954], [7.393, 6.137, 10.427], [0.098, 7.094, 16.798], [0.744, 7.982, 7.514], [3.233, 3.182, 7.724], [9.786, 8.64, 7.426], [1.154, 7.653, 9.061], [7.53, 5.58, 7.747], [8.826, 3.444, 6.532], [0.48, 1.343, 7.571], [0.002, 1.269, 6.011], [3.533, 9.895, 5.162], [1.701, 5.476, 10.272], [3.462, 3.5, 6.124], [7.404, 2.807, 6.061], [4.726, 8.61, 7.125], [8.807, 0.345, 8.572], [3.287, 2.171, 5.217], [8.227, 9.198, 12.983], [3.953, 1.818, 8.272], [7.538, 4.737, 15.701], [2.821, 0.724, 5.764], [8.554, 3.795, 13.606], [9.991, 2.781, 5.604], [4.506, 1.526, 12.346], [9.069, 2.975, 8.074], [7.455, 7.929, 12.537], [6.768, 6.92, 7.325], [9.789, 1.638, 8.631], [0.836, 6.633, 6.584], [0.77, 1.714, 11.513], [7.237, 9.408, 7.079], [4.318, 9.668, 10.994], [10.354, 1.678, 10.12], [10.081, 5.327, 12.092], [3.229, 7.18, 5.511], [1.272, 0.677, 5.25], [8.163, 7.378, 11.135], [3.773, 2.395, 14.815], [5.996, 8.718, 9.32], [2.104, 5.33, 12.882], [8.666, 3.428, 17.906], [8.661, 1.666, 19.754], [9.826, 5.173, 23.399], [1.769, 5.178, 23.438], [7.337, 3.43, 21.63], [2.152, 1.588, 18.4], [0.621, -0.077, 23.019], [1.081, 10.313, 18.092], [9.864, 3.422, 21.442], [1.77, 8.672, 23.438], [8.861, 0.237, 17.648], [4.571, 5.184, 23.38], [9.9, 0.006, 19.279], [3.202, 8.677, 21.904], [10.116, 3.399, 19.311], [2.18, 5.007, 17.884], [3.339, 8.731, 19.672], [4.572, 1.684, 23.382], [3.547, 0.144, 17.898], [9.863, 6.924, 21.442], [4.612, 6.929, 21.422], [6.08, 6.392, 17.108], [6.026, 1.643, 19.32], [8.454, 5.18, 21.926], [0.64, 5.192, 19.368], [8.454, 1.68, 21.926], [0.622, 6.925, 23.021], [7.339, 6.932, 21.631], [5.862, -0.068, 23.014], [4.571, 8.682, 23.378], [2.503, 8.819, 17.725], [0.623, 3.424, 23.021], [2.083, -0.076, 21.62], [4.611, 3.428, 21.426], [3.022, 4.922, 16.019], [5.99, 5.187, 19.384], [1.029, 3.182, 17.768], [5.864, 3.431, 23.013], [8.585, 5.249, 19.731], [5.849, 8.548, 19.199], [7.011, 5.182, 23.443], [3.487, 1.769, 19.866], [2.086, 3.428, 21.624], [9.826, 8.681, 23.398], [4.565, 3.89, 15.916], [3.44, 5.04, 19.709], [1.773, 1.674, 23.438], [6.057, 3.49, 17.446], [5.864, 6.932, 23.01], [3.564, 3.225, 17.755], [9.048, 6.726, 17.423], [4.768, 6.894, 19.24], [7.458, 5.071, 17.926], [0.759, 7.665, 18.274], [3.203, 1.677, 21.906], [7.014, 1.684, 23.448], [7.336, -0.066, 21.632], [4.881, 3.395, 19.318], [7.011, 8.683, 23.444], [3.202, 5.179, 21.906], [4.99, 10.342, 19.257], [2.083, 6.927, 21.619], [8.454, 8.683, 21.925], [9.045, 8.692, 19.808], [0.688, 1.676, 19.762], [3.274, 6.869, 17.873], [4.61, -0.07, 21.425], [9.831, 1.674, 23.395], [9.862, -0.079, 21.439], [9.84, 6.844, 19.425], [7.52, 1.646, 17.803], [5.44, 0.3, 14.45], [10.414, 1.187, 12.71], [0.883, 3.445, 14.764], [0.198, 8.78, 11.643], [0.715, 5.648, 16.571], [6.458, 8.23, 15.094], [5.486, 9.599, 15.851], [9.572, 10.317, 15.033], [2.907, 7.223, 14.351], [6.507, 6.412, 15.329], [5.197, 5.473, 14.641], [6.129, 0.058, 17.279], [4.521, 4.516, 11.794], [7.744, 1.04, 11.72], [7.96, 2.072, 15.722]]}, "run_times": ["melt and quench of 2 cells with the learned potential PET-MAD, 64 runs (159 atoms): 2,963 to 5,869 s each on 4 vCPUs (AMD EPYC, Intel Xeon).", "r²SCAN relaxation, 126 runs (159 atoms): 98 to 1,283 s each on 16 vCPUs (AMD EPYC, Intel Xeon).", "HSE06 single point, 4 runs (159 atoms): 597 to 708 s each on 16 vCPUs (AMD EPYC)."]}